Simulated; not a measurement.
{"formula": "BaCaGe", "space_group": "Pnma", "property": "dielectric response", "method": {"name": "r²SCAN perturbation theory, at 0 K", "program": "dft", "known_error": "In our tests against measurements, in r²SCAN, electronic permittivities of main-group and closed-shell compounds were typically 4% too high (65 crystals), and static ones from 20 to 40 were 16% off (20, mostly measured at room temperature)."}, "notes": ["In our tests on crystals that have gaps under 1.5 eV and no Pb or Bi, the electronic permittivity was up to 40% off.", "The indices and the reflectance, at normal incidence, hold well below the gap and above the vibrations, and the polarisability is by Clausius and Mossotti's relation. A single permittivity is a mean over directions, and the single index and the reflectance follow from the mean electronic permittivity. The principal indices are listed lowest first, and the birefringence is their spread.", "Tensors have x along a and y in the plane of a and b, and a Born tensor is that of the atom at its site's listed position, with a row for each direction of the field.", "The listed frequencies are harmonic, at Γ and transverse, with each degenerate set given once. Stability away from Γ wasn't calculated."], "caution": "Some of these results are doubtful; see the notes after them.", "structure": {"cell": {"a": 8.599, "b": 5.093, "c": 9.133}, "sites": [["Ba", "4c", 0.0276, 0.25, 0.1766], ["Ca", "4c", 0.1417, 0.25, 0.5759], ["Ge", "4c", 0.2825, 0.25, 0.8931]], "relaxed_in": "r²SCAN", "starting_structure": "a calculated one from the Materials Project"}, "values": {"static_permittivity": 29.7, "electronic_permittivity": 14.2, "ionic_permittivity": 15.4, "refractive_index": 3.77, "principal_refractive_indices": [3.711, 3.744, 3.865], "birefringence": 0.155, "reflectance_below_the_gap": 0.338, "electronic_polarisability_Å3_per_formula_unit": 19.5, "static_permittivity_tensor": [[27.8, 0, 0], [0, 33.8, 0], [0, 0, 27.3]], "electronic_permittivity_tensor": [[13.8, 0, 0], [0, 14.9, 0], [0, 0, 14.0]], "born_charges_e": [{"site": "Ba", "mean": 2.47, "tensor": [[2.44, 0, 0.13], [0, 2.65, 0], [0.23, 0, 2.31]]}, {"site": "Ca", "mean": 1.64, "tensor": [[1.51, 0, -0.02], [0, 1.64, 0], [0.08, 0, 1.76]]}, {"site": "Ge", "mean": -4.11, "tensor": [[-3.96, 0, 0.01], [0, -4.3, 0], [-0.08, 0, -4.07]]}], "infrared_active_frequencies_cm-1": [49, 69, 79, 88, 95, 110, 130, 155, 159, 166, 180, 181], "permittivity_that_each_adds": [0.68, 0.98, 5.23, 2.88, 1.79, 0.65, 0.09, 0.87, 0.71, 1.05, 0.31, 0.17], "other_optical_frequencies_cm-1": [54, 54, 64, 64, 66, 67, 84, 84, 94, 95, 98, 111, 124, 138, 156, 162, 164, 175, 177, 181, 181], "highest_polar_longitudinal_frequency_cm-1": 193}, "ground_state": {"method": "r²SCAN", "program": "dft", "energy_above_hull_meV_per_atom": 0, "magnetic_order": "none"}, "notes_on_the_results": {"notes": ["The k-mesh may be coarse for the vibrations. It wasn't refined further, since a small error in their forces would change the static permittivity by under 4%.", "The least direct gap is only 0.47 eV in r²SCAN, whose gaps are usually too narrow, so the electronic permittivity and the figures that follow from it may be too large. In our tests r²SCAN's ε∞ was 7% above measurement in GaAs, but 29% in Cu₂O, whose band edge has d states.", "Of the 15.4 that the ions add to the mean permittivity, 5.23 comes from the vibration at 79 cm⁻¹ (kinetic energy 51% Ge and 43% Ba), 2.88 from that at 88 cm⁻¹ (46% Ge, 42% Ba and 12% Ca) and 1.79 from that at 95 cm⁻¹ (66% Ge and 27% Ba). The lowest vibration that adds 0.1 or more is at 49 cm⁻¹ (91% Ba), and adds 0.68. The polar vibrations' mean frequency, weighted by what each adds and taken over inverse squares, is 86 cm⁻¹.", "The lowest optical vibration's kinetic energy is 91% Ba, and the highest one's 91% Ca.", "The structure's symmetry forbids piezoelectricity.", "The remaining notes are on the crystal's structure and ground state.", "In r²SCAN, a gap as narrow as this crystal's is often half the real one, or less."]}, "run_times": {"this_property": ["r²SCAN DFPT Γ-point phonons, permittivity and Born charges with their ground state (12 atoms, 90 k-points, further k-points of its own for the field's response): 8.9 min on 4 vCPUs (Intel Xeon 6975P-C)."]}}